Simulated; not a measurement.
{"formula": "Zr5MnRu4", "space_group": "P4/mmm", "property": "Mössbauer parameters", "of": {"nucleus": "99Ru"}, "method": {"name": "r²SCAN", "program": "dft", "known_error": "In our tests its isomer shifts missed 11 measured ones by 0.06 mm/s on average, of a range of 1.9."}, "notes": ["The parameters are for atoms at rest. Velocities are for the γ ray of 89.4 keV. The coupling is eQVzz, for the excited level's tabulated quadrupole moment Q of +231 mb (Stone, IAEA, INDC(NDS)-0833, 2021). A site's number counts its element's sites in the structure's order.", "The hyperfine field rests on the calculated magnetic order, leaves out its orbital and dipolar parts, which can be as large, and isn't given as a value. In our tests on two oxides, with parallel spins, it was 0.9 and 2.9 times the measured one.", "The isomer shift is against Ru metal, from the density at the nucleus by a straight line that is fitted to the measured shifts of 11 sites. Four of those are complex ions, which we calculated in salts of our own choice. We haven't compared this nucleus's calculated couplings with measured ones.", "The gradients are those of the magnetic state, whose order, uneven filling of the orbitals or slight distortion can give a site a gradient or an asymmetry that the structure's symmetry forbids.", "The remaining notes are on the crystal's structure and ground state.", "r²SCAN can give a metal moments that are too large, or that the real one lacks, and can choose the wrong order."], "caution": "The crystal's structure or ground state is in some doubt; see the notes after the results.", "structure": {"cell": {"a": 3.246, "c": 16.673}, "sites": [["Zr", "1a", 0, 0, 0], ["Zr", "2g", 0, 0, 0.1969], ["Zr", "2g", 0, 0, 0.3934], ["Mn", "1d", 0.5, 0.5, 0.5], ["Ru", "2h", 0.5, 0.5, 0.0982], ["Ru", "2h", 0.5, 0.5, 0.294]], "relaxed_in": "r²SCAN", "starting_structure": "a calculated one from the Alexandria database"}, "values": {"sites": {"Ru1": {"isomer_shift_mm_per_s": -0.03, "quadrupole_coupling_mm_per_s": 0.05, "Vzz_1e21_V_per_m2": 0.68, "asymmetry": 0, "Vzz_axis": "along c", "contact_hyperfine_field_T": null}, "Ru2": {"isomer_shift_mm_per_s": -0.01, "quadrupole_coupling_mm_per_s": 0.04, "Vzz_1e21_V_per_m2": 0.51, "asymmetry": 0, "Vzz_axis": "along c", "contact_hyperfine_field_T": null}}, "mean_isomer_shift_mm_per_s": -0.02}, "ground_state": {"method": "r²SCAN", "program": "dft", "energy_above_hull_meV_per_atom": 32, "magnetic_order": "ferromagnetic", "kind_of_order_is_decided_in_this_method": false}, "notes_on_the_results": {"notes": ["At Ru1 the calculation gives a contact hyperfine field of +1.4 T, counted as positive along the crystal's net spin moment.", "At Ru2 the calculation gives a contact hyperfine field of +7.6 T, counted as positive along the crystal's net spin moment.", "By Löwdin's projections, Ru1's d orbitals hold 7.44 electrons, and dxy + dx²−y² − (dxz + dyz)/2 − dz² is −0.02, with z along the axis of Vzz; Ru2's d orbitals hold 7.44 electrons, and dxy + dx²−y² − (dxz + dyz)/2 − dz² is −0.01, with z along the axis of Vzz. These counts move charge from anions to cations, so they compare only between sites with like neighbours, and to about 0.03 electron. A positive imbalance makes Vzz more positive, but uneven p orbitals, which aren't counted, often outweigh it.", "The remaining notes are on the crystal's structure and ground state.", "The magnetic order is undecided, since the lowest states are too close to rank with confidence."]}, "run_times": {"this_property": ["r²SCAN single point with electric field gradients, 2 runs (10 atoms, spin-polarised): 43 s (1,176 k-points) and 85 s (2,352 k-points) on 16 vCPUs (AMD EPYC).", "r²SCAN single point (10 atoms, 968 k-points, spin-polarised): 49 s on 16 vCPUs (AMD EPYC).", "Together these used 47 vCPU-minutes."]}}